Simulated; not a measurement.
{"formula": "TlPuSn2Cl8", "space_group": "P-1", "property": "Bader charges", "method": {"name": "r²SCAN+U (U = 1 eV on Pu), with Bader's analysis of the density", "program": "our DFT code", "known_error": "In our tests on over 100 crystals, our DFT code's and VASP's mean charges of an element differed by 0.01 e in the median, and by about 0.3 e at most, in perchlorates, where our DFT code's match a calculation with all the electrons."}, "notes": ["A Bader charge is not an oxidation state: in a salt it's usually smaller, and in an alloy it also counts how the atoms share the space.", "Our own script averages the atoms' charges, and gives any maximum of the density on a bond between two like atoms of a non-metal or metalloid to those atoms.", "The values leave out spin–orbit coupling.", "The remaining notes are on the crystal's structure and ground state.", "With spin–orbit coupling a gap in r²SCAN+U is usually too narrow, so it needn't be nearer the real one than the gap without.", "r²SCAN+U can choose the wrong magnetic order, or give one to a crystal that really has none."], "caution": "The crystal's structure or ground state is in some doubt; see the notes after the results.", "values": {"mean_charges_e": {"Tl": 0.79, "Pu": 2.08, "Sn": 1.35, "Cl": -0.7}, "mean_basin_volumes_Å3": {"Tl": 33.5, "Pu": 20.9, "Sn": 26.1, "Cl": 33.9}}, "structure": {"cell": {"a": 6.207, "b": 6.812, "c": 9.25, "alpha": 85.74, "beta": 87.62, "gamma": 89.23}, "sites": [["Tl", "1a", 0, 0, 0], ["Pu", "1b", 0, 0, 0.5], ["Sn", "2i", 0.5129, 0.4961, 0.2475], ["Cl", "2i", 0.2208, 0.8234, 0.2852], ["Cl", "2i", 0.2554, 0.3352, 0.4598], ["Cl", "2i", 0.2662, 0.8695, 0.7164], ["Cl", "2i", 0.2645, 0.3745, 0.0662]], "relaxed_in": "r²SCAN+U (U = 1 eV on Pu)", "starting_structure": "a calculated one from the Alexandria database"}, "ground_state": {"method": "r²SCAN+U", "program": "our DFT code", "energy_above_hull_meV_per_atom": 45, "magnetic_order": "ferromagnetic", "kind_of_order_is_decided_in_this_method": false}, "notes_on_the_results": {"notes": ["The basins leave out 3% of the cell, where the density is under 0.001 electrons per bohr³.", "The remaining notes are on the crystal's structure and ground state.", "The ground state's moments on plutonium are the spins alone, without the orbital moments that spin–orbit coupling brings. The real moments on plutonium, and their order, may be quite different, or they may vanish.", "The magnetic order is undecided, since the lowest states are too close to rank with confidence."]}, "run_times": {"this_property": ["Our DFT code, r²SCAN+U single point with Bader charges (12 atoms, 96 k-points, spin-polarised): 2.1 min on 16 vCPUs (Intel Xeon)."]}}